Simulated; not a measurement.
{"formula": "Bi7Ta3O18", "space_group": "P1", "property": "point defect", "of": {"defect": "interstitial O"}, "method": {"name": "HSE06 supercell at one k-point, with the atoms held where r²SCAN left them after a search in PBEsol, and corrected for its size", "program": "VASP 6.6.1, with our DFT code for the band gap and the permittivities, and pydefect 0.10.1 for the correction", "known_error": "This sort of defect wasn't checked systematically, but donors' levels deeper than 0.1 eV were 0.3 eV from measured ones on average, and anion vacancies' 0.5 eV."}, "notes": ["Charges from 0 to −2 were calculated, in a supercell of 112 atoms whose images lie 10.1 Å apart. There, at one mean-value k-point, away from Γ, VASP relaxed nine defect structures with PBEsol, and then, with r²SCAN, the best at each charge that the defect held. A relaxation stops, often at its first step in the second functional, once it is predicted to gain under 4 meV more in the first or 8 meV in the second, and that gain is counted. One that runs out of steps may have up to 50 meV left. The size correction (after Kumagai and Oba) uses a static permittivity of 36 to 100 by axis.", "Only its likeliest places were calculated, so a lower one may have been missed. Only the nearest neighbours are listed, so longer bonds may be left out.", "In such a compound of Bi and Ta, HSE06's gap may be too wide as well as too narrow, and the levels' depths err with it.", "The remaining notes are on the crystal's structure and ground state.", "With spin–orbit coupling a gap in r²SCAN is usually too narrow, so it needn't be nearer the real one than the gap without."], "caution": "Some of these results are doubtful; see the notes after them.", "structure": {"cell": {"a": 6.655, "b": 7.613, "c": 16.687, "alpha": 103.15, "beta": 94.23, "gamma": 90.06}, "sites": [["Bi", "1a", 0, 0, 0], ["Bi", "1a", 0.0025, 0.4811, 0.9764], ["Bi", "1a", 0.132, 0.0336, 0.5845], ["Bi", "1a", 0.1297, 0.5413, 0.6197], ["Bi", "1a", 0.2998, 0.9045, 0.7992], ["Bi", "1a", 0.3573, 0.3889, 0.7959], ["Bi", "1a", 0.4681, 0.7556, 0.016], ["Bi", "1a", 0.4751, 0.2534, 0.0173], ["Bi", "1a", 0.6162, 0.8046, 0.616], ["Bi", "1a", 0.6292, 0.2927, 0.5884], ["Bi", "1a", 0.669, 0.0984, 0.2009], ["Bi", "1a", 0.7206, 0.5939, 0.1897], ["Bi", "1a", 0.9013, 0.7033, 0.4116], ["Bi", "1a", 0.9587, 0.2159, 0.4048], ["Ta", "1a", 0.1915, 0.8427, 0.188], ["Ta", "1a", 0.1952, 0.341, 0.1902], ["Ta", "1a", 0.418, 0.4611, 0.4167], ["Ta", "1a", 0.4237, 0.9566, 0.4119], ["Ta", "1a", 0.828, 0.6462, 0.7936], ["Ta", "1a", 0.8334, 0.1417, 0.7908], ["O", "1a", 0.1228, 0.579, 0.7598], ["O", "1a", 0.1276, 0.1781, 0.7781], ["O", "1a", 0.1179, 0.505, 0.434], ["O", "1a", 0.1239, 0.9272, 0.4443], ["O", "1a", 0.1348, 0.5978, 0.2007], ["O", "1a", 0.1625, 0.3143, 0.0606], ["O", "1a", 0.1655, 0.739, 0.0616], ["O", "1a", 0.2421, 0.0777, 0.1605], ["O", "1a", 0.2882, 0.8222, 0.6656], ["O", "1a", 0.303, 0.9275, 0.2993], ["O", "1a", 0.3086, 0.9812, 0.9652], ["O", "1a", 0.3179, 0.3677, 0.2978], ["O", "1a", 0.316, 0.4717, 0.9347], ["O", "1a", 0.333, 0.3243, 0.6473], ["O", "1a", 0.3575, 0.2192, 0.4375], ["O", "1a", 0.4568, 0.9779, 0.5372], ["O", "1a", 0.4601, 0.563, 0.5369], ["O", "1a", 0.4711, 0.6983, 0.3952], ["O", "1a", 0.4912, 0.3664, 0.156], ["O", "1a", 0.4913, 0.7872, 0.1577], ["O", "1a", 0.5472, 0.1005, 0.8026], ["O", "1a", 0.553, 0.7032, 0.8035], ["O", "1a", 0.6449, 0.0378, 0.0725], ["O", "1a", 0.6947, 0.0068, 0.4012], ["O", "1a", 0.6992, 0.4034, 0.4058], ["O", "1a", 0.7378, 0.5294, 0.0644], ["O", "1a", 0.7766, 0.5397, 0.6687], ["O", "1a", 0.7744, 0.1382, 0.6723], ["O", "1a", 0.798, 0.41, 0.8208], ["O", "1a", 0.8812, 0.7813, 0.5385], ["O", "1a", 0.8872, 0.8817, 0.764], ["O", "1a", 0.9038, 0.1604, 0.912], ["O", "1a", 0.9113, 0.8939, 0.197], ["O", "1a", 0.9153, 0.2987, 0.2016], ["O", "1a", 0.9311, 0.7474, 0.9066], ["O", "1a", 0.9693, 0.2572, 0.533]], "relaxed_in": "r²SCAN", "starting_structure": "a measured one from the Crystallography Open Database"}, "values": {"host_band_gap_eV": 3.66, "stable_charges": [0, -2], "further_charges_may_be_stable": true, "transition_levels": [{"charges": "0/-2", "above_valence_band_eV": 1.31, "below_conduction_band_eV": 2.35}]}, "ground_state": {"method": "r²SCAN", "program": "our DFT code", "energy_above_hull_meV_per_atom": 3, "magnetic_order": "none"}, "notes_on_the_results": {"notes": ["VASP then ran HSE06 on three of the defect's structures and on the perfect cell, with the atoms held. Those are the states that were stable in r²SCAN or might become so, and the hybrid hasn't tested any other charge. The valence-band top is the perfect cell's highest level, moved by r²SCAN's step from its k-point to the true top, and the gap of 3.7 eV is HSE06's by our DFT code. These values leave out spin–orbit coupling, which narrows the ground state's gap by 0.33 eV.", "As the Fermi level rises through the gap, the defect's charge goes from 0 to −2. (0/−2) lies 1.31 eV above the valence-band top and 2.35 eV below the conduction-band bottom. It takes more than one electron at once (negative U), and there the charge −1 lies 0.77 eV higher. No positive state was found to be stable in the gap.", "Counting from the valence-band top, the study from r²SCAN's energies, in the same gap, has (0/−2) at 1.17 eV.", "At a charge of −2, it has 4 Bi at 2.24 to 2.71 Å and 2 O at 2.49 to 2.56 Å. At a charge of 0, it has 1 O at 1.49 Å.", "No run was made at a positive charge, since the search stops where PBEsol shows no level of the defect's own for more holes, so such a state isn't ruled out. Not every starting structure settled in the search for a distortion that traps a hole at a charge of −2, so a lower state at a charge of −1 may have been missed.", "The remaining notes are on the crystal's structure and ground state.", "The ground state's band edges weren't searched for again with spin–orbit coupling, so its gap with that may be too wide.", "Without spin–orbit coupling, a wide gap in r²SCAN of an oxide of Bi is typically within about 10% of the measured edge of absorption."]}, "run_times": {"this_property": ["Our DFT code, r²SCAN single point (56 atoms, 12 k-points): 28 s on 16 vCPUs (AMD EPYC).", "Our DFT code, HSE06 single point with band energies (56 atoms, 9 k-points, bands at 3 k-points): 6.4 min on 32 vCPUs (AMD EPYC).", "Our DFT code, r²SCAN single point with band energies (56 atoms, 32 k-points, bands at 4 k-points): 45 s on 16 vCPUs (AMD EPYC).", "Our DFT code, r²SCAN DFPT Γ-point phonons, permittivity and Born charges with their ground state (56 atoms, 12 k-points, further k-points of its own for the field's response): 12 min on 16 vCPUs (AMD EPYC).", "pydefect, finite-size charge corrections, 15 runs: 2 to 5 s each on 4 vCPUs, summing to 54 s.", "Its runs, timed or not, include those on the perfect crystal, and the semilocal search for the defect's structures."]}}